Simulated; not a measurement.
{"formula": "AlSb", "space_group": "P6_3mc", "property": "Seebeck coefficient against doping and temperature", "of": {"carriers": "electrons"}, "method": {"name": "Boltzmann equation at a constant relaxation time, on HSE06's bands with spin–orbit coupling, as our own script fitted them to its levels and r²SCAN's", "program": "The DFT code and BoltzTraP2 26.3.1", "known_error": "In our only tests with gaps over 1 eV in r²SCAN, on three oxides and TiCoSb, whose gaps reach 2.2 eV, it fell short of all 14 measured coefficients, typically by a third."}, "notes": ["BoltzTraP2 interpolated the bands from 321 k-points that symmetry leaves distinct, and misses further points near the edges by about 1 meV.", "Each mass is that of one parabolic band with as many electrons and the same conductivity or Seebeck coefficient.", "The values without an axis are for grains of all orientations side by side.", "While one sign of carrier conducts, the coefficient depends on how the relaxation time changes with energy, and not on its length. The second set of values has scattering in proportion to the density of states, which in doped crystals missed measurements by more, nearly always falling short, and sometimes had the wrong sign.", "The highest power factor is sought among the dopings of 10¹⁷ to 10²¹ per cm³ that give the coefficient the carriers' own sign, and leave the Fermi level within 0.5 eV of the gap.", "Doping only moves the Fermi level in the static crystal's bands, which is crude at 10²¹ per cm³. Phonon drag and polarons are left out, and whether the crystal can be so doped or so heated isn't calculated.", "The remaining notes are on the crystal's structure and ground state.", "The gap in r²SCAN+rVV10 is typically 20 to 30% too narrow, by our tests.", "With spin–orbit coupling a gap in r²SCAN+rVV10 is usually too narrow, so it needn't be nearer the real one than the gap without."], "caution": "Some of these results are doubtful; see the notes after them.", "structure": {"cell": {"a": 4.339, "c": 7.156}, "sites": [["Al", "2b", "1/3", "2/3", 0], ["Sb", "2b", "1/3", "2/3", 0.3736]], "relaxed_in": "r²SCAN+rVV10", "starting_structure": "a calculated one from the Materials Project"}, "values": {"net_doping_per_cm3": [1e+18, 1e+19, 1e+20, 1e+21], "seebeck_coefficient_microvolt_per_K": {"300 K": [-592, -396, -212, -61], "600 K": [-683, -485, -289, -109], "900 K": [-728, -530, -333, -145]}, "seebeck_coefficient_with_scattering_by_density_of_states_microvolt_per_K": {"300 K": [-402, -216, -105, -52], "600 K": [-581, -386, -212, -89], "900 K": [-663, -467, -278, -118]}, "seebeck_coefficient_by_axis_microvolt_per_K": {"a": {"300 K": [-590, -396, -216, -65], "600 K": [-689, -491, -296, -114], "900 K": [-734, -536, -339, -149]}, "c": {"300 K": [-595, -397, -203, -43], "600 K": [-665, -467, -270, -90], "900 K": [-709, -511, -314, -130]}}, "conductivity_over_relaxation_time_1e18_per_ohm_m_s": {"300 K": [0.1, 1.0, 9.8, 87], "600 K": [0.093, 0.92, 9.1, 84], "900 K": [0.087, 0.87, 8.7, 82]}, "conductivity_over_relaxation_time_by_axis_1e18_per_ohm_m_s": {"a": {"300 K": [0.11, 1.1, 11, 100], "600 K": [0.1, 1.0, 10, 100], "900 K": [0.1, 1.0, 10, 98]}, "c": {"300 K": [0.083, 0.83, 8.2, 57], "600 K": [0.069, 0.69, 6.8, 53], "900 K": [0.06, 0.6, 5.8, 49]}}, "undoped_seebeck_coefficient_microvolt_per_K": {"900 K": -310}, "undoped_seebeck_coefficient_with_scattering_by_density_of_states_microvolt_per_K": {"900 K": 530}, "undoped_seebeck_coefficient_by_axis_microvolt_per_K": {"a": {"900 K": -340}, "c": {"900 K": -215}}, "undoped_conductivity_over_relaxation_time_1e18_per_ohm_m_s": {"900 K": 0.0018}, "undoped_conductivity_over_relaxation_time_by_axis_1e18_per_ohm_m_s": {"a": {"900 K": 0.002}, "c": {"900 K": 0.0013}}, "undoped_carriers_of_each_sign_per_cm3": {"900 K": 1.2e+16}, "fermi_level_above_the_conduction_band_bottom_eV": {"300 K": [-0.08, -0.02, 0.04, 0.18], "600 K": [-0.26, -0.14, -0.01, 0.17], "900 K": [-0.45, -0.27, -0.08, 0.15]}, "conductivity_mass_in_electron_masses": {"300 K": [0.28, 0.28, 0.29, 0.32], "600 K": [0.3, 0.3, 0.31, 0.33], "900 K": [0.32, 0.32, 0.33, 0.35]}, "seebeck_mass_in_electron_masses": {"300 K": [2.1, 2.2, 2.3, 2.1], "600 K": [2.2, 2.2, 2.2, 2.0], "900 K": [2.1, 2.1, 2.0, 1.9]}, "highest_power_factor_over_relaxation_time_1e10_W_per_m_K2_s": {"300 K": 50, "600 K": 110, "900 K": 170}, "doping_at_that_power_factor_per_cm3": {"300 K": 3e+20, "600 K": 5e+20, "900 K": 8e+20}, "seebeck_coefficient_at_that_power_factor_microvolt_per_K": {"300 K": -142, "600 K": -159, "900 K": -163}, "gap_of_these_bands_eV": 1.42}, "ground_state": {"method": "r²SCAN+rVV10", "program": "dft", "energy_above_hull_meV_per_atom": 7, "magnetic_order": "none"}, "notes_on_the_results": {"notes": ["The bands are r²SCAN's, corrected by a fit to HSE06's own levels at 58 k-points. Near the edges the fit misses a point that is left out of it by about 2 meV, on average.", "The bands have a gap of 1.42 eV, against a gap of 1.21 eV in r²SCAN with spin–orbit coupling.", "Within 0.3 eV of their bottom, the conduction bands have minima at Γ (one valley), at a point near k = (0.43, 0, 0.35) (6 valleys, 0.04 eV higher), at M (3 valleys, 0.04 eV higher), at L (3 valleys, in one spin–orbit branch, 0.23 eV higher) and further off at other points. Here k is in the reciprocal axes of the conventional cell. Valleys with a barrier of under 15 meV between them count as one. Where the coupling parts the spins, a valley that is named for a point may lie beside it.", "The undoped values hang on the gap, and the coefficient above all on the assumption that electrons and holes have the same relaxation time. At 900 K the two sets disagree even in its sign, so the bands alone don't settle it. At 900 K they hold only for a perfect crystal, since a real one's defects can outnumber so few carriers. At 300 and 600 K the gap is too wide for the sums to give them.", "The remaining notes are on the crystal's structure and ground state.", "The crystal lies 7 meV per atom above another structure of this formula, a measured one (COD 9008832) in space group F-43m."]}, "run_times": {"this_property": ["r²SCAN single point, 2 runs (4 atoms): 5 s (108 k-points) and 6 s (486 k-points) on 4 vCPUs (AMD EPYC).", "r²SCAN single point with band energies, 2 runs (4 atoms, 108 k-points): 5 s (bands at 23 k-points) and 8 s (bands at 64 k-points) on 4 vCPUs (AMD EPYC).", "r²SCAN+SOC single point with band energies, 3 runs (4 atoms, 108 k-points): from 9 s (bands at 10 k-points) to 14 s (bands at 48 k-points) on 4 vCPUs (AMD EPYC), summing to 34 s.", "r²SCAN+SOC single point with band energies, 2 runs (4 atoms, 108 k-points): 12 s (bands at 149 k-points) and 15 s (bands at 216 k-points) on 16 vCPUs (AMD EPYC).", "Gaussian-process model of a hybrid's correction to the bands, 3 runs: 1 s each on 4 vCPUs (AMD EPYC), summing to 3 s.", "HSE06+SOC single point with band energies, 2 runs (4 atoms, 75 k-points, light settings): 81 s (bands at 28 k-points) and 86 s (bands at 20 k-points) on 16 vCPUs (AMD EPYC).", "BoltzTraP2, band interpolation and Boltzmann transport (4 atoms, 12 bands, 321 irreducible k-points): 37 s on 4 vCPUs (AMD EPYC).", "BoltzTraP2, band interpolation and search for valleys (4 atoms, 12 bands, 321 irreducible k-points): 29 s on 4 vCPUs (AMD EPYC).", "Together these used 60 vCPU-minutes."]}}